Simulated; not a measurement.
{"material": "amorphous SiO₂/largely crystalline HfO₂ with an oxide layer of 75% Y and 25% Nb", "family": "dipole layers between amorphous silica and largely crystalline hafnia", "design": {"dopant": "Nb", "codopant": "Y", "share": 75}, "added_cations_1e14_per_cm2": {"Nb": 1.81, "Y": 5.44}, "method": "Learned potentials made this structure. NEP89 quenched the two films, and PET-MAD relaxed them, and then, with every mass set to 25 u, melted the middle of the stack at 5000 K, held it at 3200 K for 4.5 ps, cooled it to 1400 K in 9 ps and then to 100 K, and relaxed it. r²SCAN at 500 eV (PAW, Γ point, dipole correction) then relaxed it for up to 12 steps, towards 0.12 eV/Å. Atoms tagged 0 stayed where the potentials put them, and those tagged 2 moved as one body. The undoped stacks' and crystalline oxides' values were calculated beforehand in the DFT code, with the same PAW files. A threshold shift is the vacuum step of a blank, which is the same stack with a layer of HfO₂, less this stack's.", "check_against_measurements": "This method missed its check: for six elements, differences between mean shifts were 0.32 V off, where 0.25 was allowed and predicting no change gives 0.44. That supports a large change's direction, and not its size. The other quantities are unchecked. No measured shift was compared for Nb. Measured with Y alone, in other stacks: −0.14 V for 0.1 nm of its oxide, and −0.22 V for 0.7 nm (Zheng et al., IEEE Transactions on Electron Devices, 2022).", "limits": "There is no silicon channel, gate metal or fixed charge, and the layer was put at the interface by hand. The potentials have no explicit long-range electrostatics. PET-MAD's energies favour large dipoles more than r²SCAN's do, so it probably exaggerates differences between layers. The slab's free faces can set its gap. The melt's height is fixed by an assumed volume for each oxide, which the added thickness mostly repeats.", "note": "This is one small glass. Its step scatters from glass to glass by 0.6 to 1.2 V, depending on the layer, so only the mean of many is a prediction. A state's shares are as the DFT code divides it among the atoms, and another division would give other shares.", "zero_of_the_shifts": "The blank only adds HfO₂ to HfO₂, which should shift nothing, yet its vacuum step lies 0.26 ± 0.05 V from that of the stack with no layer, for an unknown cause. So the zero of these shifts is unsure by about that much, and those from the blank were mostly more negative than the measured ones.", "threshold_shift_of_all_cells_V": {"mean": -0.374, "standard_error": 0.071, "cells": 128, "mean_from_the_stack_with_no_layer": -0.109}, "r2SCAN": {"vacuum_step_hafnia_less_silica_eV": -1.277, "slab_gap_eV": 3.946, "highest_filled_state_shares": {"O": 0.96, "Si": 0.01, "Hf": 0.01, "Y": 0.01, "Nb": 0.01}, "lowest_empty_state_shares": {"O": 0.33, "Si": 0.01, "Hf": 0.05, "Y": 0.05, "Nb": 0.56}, "threshold_shift_V": -0.018, "largest_force_left_eV_per_angstrom": 0.987, "dopants": {"Nb": {"effective_coordination_number": 4.89, "oxygen_bond_angstrom": 1.945, "share_of_its_oxygens_on_Si": 0.36, "share_of_its_oxygens_on_Hf": 0.27}, "Y": {"effective_coordination_number": 4.51, "oxygen_bond_angstrom": 2.234, "share_of_its_oxygens_on_Si": 0.45, "share_of_its_oxygens_on_Hf": 0.36}}, "Si_O_Si_bridges": 42, "oxygens_on_one_Si": 12, "O_O_bonds": 0}, "structure_from_the_learned_potentials": {"cell_angstrom": [10.5, 10.5, 29.0], "elements": "O O Si O O O O Si O O O Si O O O Si O Si Si O O O O O O O Si O Si Si O O O Si O O Si O Si O Si O O O O Si O O Si O Si O O O O Si O O Si O O Si Si O O Si Si O Si Si O O O O Hf O O O O O O O O O Hf Hf O Hf Hf O O Hf O Hf O O O Hf O Hf Hf O O O O O O Hf Hf O O O Hf Hf O O Hf O Hf O O Hf O O O Hf O O O O Hf Hf O Hf O O O Hf O O O O Hf Hf Y O O O O O Y O O O O O Nb Y Y O O Y O Nb O Y", "tags": "1000100110000110010010110010011010101111100110011111001110000100111100112212111222122212111221121121212122212211121212112222122111122211211121211111111111111111111111", "positions_angstrom": [[6.411, 9.108, 9.743], [10.329, 9.98, 5.308], [3.38, 1.358, 6.011], [6.757, 5.049, 8.204], [2.43, 6.957, 10.092], [6.169, 8.656, 5.507], [4.841, 9.188, 7.69], [3.592, 8.91, 11.852], [3.213, 4.801, 11.378], [3.032, 5.545, 5.082], [8.821, 7.913, 5.384], [7.364, 7.682, 6.051], [7.902, 3.769, 6.236], [8.357, 7.451, 10.028], [3.152, 2.28, 10.278], [0.332, 0.782, 6.126], [10.494, 8.426, 7.416], [4.153, 2.102, 9.001], [10.331, 9.633, 8.505], [9.469, 2.91, 8.232], [9.098, 4.964, 10.099], [4.723, 3.605, 8.832], [5.033, 5.955, 9.913], [5.218, 0.907, 9.299], [10.488, 4.592, 6.528], [1.016, 7.548, 5.117], [10.038, 3.73, 9.57], [3.54, 8.05, 5.745], [9.413, 3.357, 6.671], [3.692, 6.223, 10.788], [9.25, 3.095, 14.762], [0.295, 0.471, 7.729], [10.255, 2.756, 10.809], [10.304, 8.426, 5.786], [4.268, 7.321, 11.923], [1.853, 0.997, 5.69], [1.22, 7.892, 10.718], [8.302, 5.828, 15.139], [6.229, 2.807, 11.996], [6.756, 9.272, 13.28], [3.195, 3.188, 11.623], [9.912, 2.078, 5.804], [6.963, 6.157, 5.747], [6.426, 3.772, 10.689], [0.884, 4.524, 8.997], [3.625, 4.202, 5.849], [1.872, 6.428, 7.248], [1.971, 8.655, 11.961], [7.75, 8.54, 9.061], [3.913, 9.394, 10.314], [5.813, 4.604, 9.43], [0.713, 9.097, 9.755], [3.558, 1.579, 7.618], [3.666, 2.724, 5.159], [6.615, 1.242, 11.831], [5.051, 9.786, 9.216], [6.158, 9.403, 16.429], [4.324, 0.111, 5.544], [2.386, 6.914, 5.764], [5.187, 4.408, 6.216], [7.48, 7.823, 7.65], [9.03, 6.333, 10.971], [4.714, 9.126, 6.088], [2.556, 3.998, 7.072], [0.05, 6.92, 11.241], [0.166, 3.061, 15.631], [7.18, 0.364, 13.14], [4.625, 2.895, 12.464], [6.7, 4.818, 6.593], [1.29, 4.928, 7.484], [8.131, 6.223, 12.282], [8.778, 9.789, 8.914], [6.477, 5.725, 23.853], [1.227, 8.479, 22.093], [3.117, 3.556, 18.227], [1.219, 5.751, 21.901], [3.269, 3.788, 16.196], [4.608, 9.841, 18.414], [6.371, 1.874, 20.021], [4.731, 8.481, 22.081], [4.73, 0.505, 21.896], [6.477, 0.475, 23.849], [8.174, 2.368, 18.424], [2.975, 5.726, 23.847], [9.98, 9.599, 22.39], [8.225, 1.762, 23.486], [3.115, 4.599, 20.164], [8.226, 7.01, 23.483], [1.213, 0.593, 19.837], [2.672, 1.897, 19.427], [0.191, 2.394, 17.107], [4.727, 1.763, 23.48], [4.726, 3.229, 22.09], [4.619, 0.798, 19.738], [6.538, 4.632, 20.089], [9.977, 8.163, 23.918], [1.084, 7.284, 18.266], [8.17, 0.823, 19.803], [6.475, 8.166, 23.905], [4.793, 6.051, 19.76], [4.727, 7.016, 23.474], [10.252, 8.499, 16.377], [6.475, 2.916, 23.914], [6.496, 7.204, 19.898], [1.223, 3.226, 22.09], [9.974, 5.722, 23.853], [8.233, 8.476, 22.092], [9.916, 8.648, 18.482], [9.972, 4.345, 22.383], [9.974, 2.914, 23.91], [4.968, 7.824, 14.727], [9.974, 4.647, 20.318], [8.26, 6.102, 19.735], [2.973, 4.347, 22.383], [10.017, 9.836, 20.217], [2.98, 8.165, 23.904], [3.011, 8.501, 18.432], [9.98, 0.473, 23.862], [9.931, 3.397, 18.658], [1.308, 9.959, 18.101], [2.974, 2.915, 23.91], [2.98, 9.598, 22.379], [8.232, 0.5, 21.905], [4.728, 5.75, 21.897], [9.925, 7.178, 20.032], [1.225, 1.762, 23.482], [2.981, 0.474, 23.847], [4.073, 9.809, 13.045], [8.763, 0.607, 13.175], [3.03, 7.122, 19.921], [6.398, 3.313, 18.481], [6.477, 4.347, 22.384], [8.223, 3.222, 22.09], [1.224, 7.012, 23.482], [8.249, 9.997, 18.313], [10.105, 1.848, 19.95], [8.224, 5.75, 21.901], [1.222, 5.976, 19.81], [6.478, 9.892, 20.186], [2.894, 9.882, 20.266], [1.222, 0.504, 21.901], [8.253, 7.478, 18.08], [6.483, 9.598, 22.379], [6.508, 8.765, 18.411], [1.445, 9.746, 15.898], [5.755, 5.307, 14.528], [7.194, 3.401, 13.134], [3.567, 0.277, 15.468], [6.75, 3.566, 16.44], [1.241, 4.506, 18.391], [6.382, 7.104, 13.178], [4.769, 4.825, 18.111], [2.794, 8.146, 16.433], [0.584, 4.625, 15.641], [6.158, 0.882, 14.366], [8.758, 4.971, 18.066], [5.159, 9.764, 14.923], [10.177, 2.168, 12.856], [4.3, 6.24, 16.093], [2.1, 2.753, 12.694], [1.06, 1.894, 14.816], [9.929, 6.253, 16.465], [4.746, 2.215, 18.181], [7.373, 4.263, 14.881], [4.794, 7.342, 18.002], [3.292, 2.31, 14.615]]}, "structure_after_r2SCAN": {"cell_angstrom": [10.5, 10.5, 29.0], "elements": "O O Si O O O O Si O O O Si O O O Si O Si Si O O O O O O O Si O Si Si O O O Si O O Si O Si O Si O O O O Si O O Si O Si O O O O Si O O Si O O Si Si O O Si Si O Si Si O O O O Hf O O O O O O O O O Hf Hf O Hf Hf O O Hf O Hf O O O Hf O Hf Hf O O O O O O Hf Hf O O O Hf Hf O O Hf O Hf O O Hf O O O Hf O O O O Hf Hf O Hf O O O Hf O O O O Hf Hf Y O O O O O Y O O O O O Nb Y Y O O Y O Nb O Y", "tags": "1000100110000110010010110010011010101111100110011111001110000100111100112212111222122212111221121121212122212211121212112222122111122211211121211111111111111111111111", "positions_angstrom": [[6.375, 9.086, 9.735], [10.329, 9.98, 5.308], [3.38, 1.358, 6.011], [6.757, 5.049, 8.204], [2.435, 7.005, 10.012], [6.169, 8.656, 5.507], [4.841, 9.188, 7.69], [3.595, 8.953, 11.86], [3.306, 4.848, 11.257], [3.032, 5.545, 5.082], [8.821, 7.913, 5.384], [7.364, 7.682, 6.051], [7.902, 3.769, 6.236], [8.075, 7.336, 10.204], [3.224, 2.241, 10.274], [0.332, 0.782, 6.126], [10.494, 8.426, 7.416], [4.196, 2.088, 8.981], [10.331, 9.633, 8.505], [9.469, 2.91, 8.232], [9.142, 4.988, 9.983], [4.723, 3.605, 8.832], [5.035, 6.036, 9.796], [5.288, 0.915, 9.224], [10.488, 4.592, 6.528], [1.016, 7.548, 5.117], [10.077, 3.731, 9.538], [3.54, 8.05, 5.745], [9.413, 3.357, 6.671], [3.713, 6.297, 10.694], [9.697, 3.323, 14.591], [0.295, 0.471, 7.729], [10.329, 2.789, 10.782], [10.304, 8.426, 5.786], [4.276, 7.376, 11.834], [1.853, 0.997, 5.69], [1.249, 7.951, 10.654], [8.763, 6.153, 14.973], [6.431, 2.887, 11.915], [7.04, 9.307, 12.69], [3.338, 3.247, 11.538], [9.912, 2.078, 5.804], [6.963, 6.157, 5.747], [6.515, 3.93, 10.658], [0.928, 4.514, 8.992], [3.625, 4.202, 5.849], [1.872, 6.428, 7.248], [1.979, 8.658, 11.932], [7.708, 8.46, 9.114], [3.912, 9.499, 10.336], [5.798, 4.645, 9.405], [0.806, 9.185, 9.71], [3.558, 1.579, 7.618], [3.666, 2.724, 5.159], [6.784, 1.346, 11.622], [5.05, 9.806, 9.206], [6.682, 9.516, 16.125], [4.324, 0.111, 5.544], [2.386, 6.914, 5.764], [5.187, 4.408, 6.216], [7.48, 7.823, 7.65], [9.065, 6.271, 10.949], [4.714, 9.126, 6.088], [2.556, 3.998, 7.072], [0.02, 7.014, 11.083], [0.615, 3.315, 15.462], [7.357, 0.383, 12.882], [4.805, 3.006, 12.362], [6.7, 4.818, 6.593], [1.29, 4.928, 7.484], [8.339, 6.007, 12.341], [8.81, 9.649, 9.028], [7.22, 6.219, 23.598], [1.97, 8.973, 21.838], [3.834, 3.995, 18.09], [1.962, 6.245, 21.646], [3.909, 4.311, 16.042], [5.4, 10.323, 18.174], [7.132, 2.344, 19.8], [5.474, 8.975, 21.826], [5.472, 1.0, 21.641], [7.22, 0.969, 23.594], [8.902, 2.769, 18.154], [3.718, 6.22, 23.592], [10.723, 10.093, 22.135], [8.968, 2.256, 23.23], [3.844, 5.078, 19.924], [8.969, 7.505, 23.228], [1.907, 1.066, 19.586], [3.394, 2.354, 19.232], [0.845, 2.754, 16.966], [5.47, 2.258, 23.224], [5.469, 3.723, 21.835], [5.385, 1.259, 19.501], [7.288, 5.112, 19.878], [10.72, 8.658, 23.662], [1.996, 7.79, 17.969], [8.903, 1.243, 19.535], [7.218, 8.66, 23.65], [5.508, 6.546, 19.527], [5.47, 7.51, 23.219], [10.96, 8.863, 16.124], [7.218, 3.41, 23.659], [7.226, 7.682, 19.607], [1.966, 3.72, 21.835], [10.717, 6.216, 23.598], [8.976, 8.97, 21.837], [10.654, 9.097, 18.177], [10.715, 4.84, 22.128], [10.716, 3.408, 23.655], [5.369, 7.911, 14.471], [10.686, 5.153, 20.072], [8.98, 6.56, 19.486], [3.716, 4.841, 22.128], [10.722, 10.303, 19.954], [3.723, 8.659, 23.649], [3.745, 9.009, 18.198], [10.723, 0.967, 23.607], [10.628, 3.866, 18.461], [1.933, 10.447, 17.862], [3.717, 3.409, 23.655], [3.723, 10.092, 22.124], [8.975, 0.994, 21.65], [5.471, 6.245, 21.642], [10.702, 7.638, 19.672], [1.968, 2.256, 23.227], [3.724, 0.968, 23.592], [4.038, 9.787, 13.119], [8.93, 0.688, 13.033], [3.771, 7.621, 19.758], [7.166, 3.774, 18.273], [7.22, 4.841, 22.129], [8.966, 3.716, 21.835], [1.967, 7.507, 23.226], [8.962, 10.405, 18.022], [10.818, 2.335, 19.748], [8.967, 6.244, 21.646], [1.991, 6.483, 19.537], [7.226, 10.36, 19.929], [3.619, 10.35, 19.981], [1.965, 0.998, 21.646], [8.993, 7.877, 17.779], [7.226, 10.092, 22.124], [7.222, 9.187, 18.113], [1.99, 10.401, 15.644], [6.204, 5.471, 14.201], [7.448, 3.372, 13.051], [3.993, 0.894, 15.345], [7.322, 4.023, 16.183], [1.952, 4.951, 18.184], [6.56, 7.288, 12.744], [5.516, 5.244, 17.933], [3.767, 9.104, 16.112], [1.028, 4.877, 15.441], [6.329, 0.802, 14.117], [9.336, 5.346, 17.861], [5.284, 9.818, 14.936], [10.41, 2.154, 12.789], [5.105, 6.267, 15.907], [2.276, 2.896, 12.647], [1.425, 2.026, 14.736], [10.399, 6.654, 16.153], [5.481, 2.689, 17.994], [7.898, 4.582, 14.552], [5.413, 7.755, 17.781], [3.7, 2.756, 14.48]]}, "run_times": ["melt and quench of 2 cells with the learned potential PET-MAD, 64 runs (166 atoms): 2,129 to 5,341 s each on 4 vCPUs (AMD EPYC, Intel Xeon).", "r²SCAN relaxation, 128 runs (166 atoms): 112 to 781 s each on 16 vCPUs (AMD EPYC, Intel Xeon).", "HSE06 single point, 4 runs (166 atoms): 390 to 720 s each on 16 vCPUs (AMD EPYC, Intel Xeon)."]}